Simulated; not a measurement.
{"formula": "K2BrCl8", "space_group": "P-1", "property": "refractive index and optical absorption", "method": {"name": "r²SCAN+rVV10 by independent particles, moved to HSE06's gap, without excitons, local fields, phonons or spin–orbit coupling", "program": "dft", "known_error": "We have no test on magnets, and in our tests on 54 other crystals with direct gaps over 1.2 eV, it missed the refractive index measured below the gap by 3% on average."}, "notes": ["The onsets share the error of HSE06's gap. We have no test on such magnets, and in our tests on 44 magnetic insulators of 3d metals HSE06 missed the measured gap by 0.7 eV on average.", "The remaining notes are on the crystal's structure and ground state.", "DFT overbinds the Cl₃⁻ ion. In our test of the free ion, Cl⁻ and Cl₂ bind by 1.07 eV in CCSD(T), but by 1.50 in r²SCAN and 1.29 in HSE06. So a crystal that holds it can seem more stable than it is, by about that difference for each ion. In our tests on three salts of Br₃⁻ and I₃⁻, which are measured from the solid halogens, r²SCAN and HSE06 differed by under 0.1 eV, against 0.6 to 0.7 for those of F₃⁻.", "r²SCAN+rVV10 can choose the wrong magnetic order, or give one to a crystal that really has none."], "caution": "Some of these results are doubtful; see the notes after them.", "structure": {"cell": {"a": 4.867, "b": 7.755, "c": 8.712, "alpha": 81.84, "beta": 96.24, "gamma": 83.79}, "sites": [["K", "2i", 0.2235, 0.7449, 0.6185], ["Br", "1a", 0, 0, 0], ["Cl", "2i", -0.0545, 0.6492, 0.2923], ["Cl", "2i", 0.3392, 0.1387, 0.6029], ["Cl", "2i", 0.2112, 0.4506, 0.197], ["Cl", "2i", 0.3708, 0.798, 0.9663]], "relaxed_in": "r²SCAN+rVV10", "starting_structure": "a calculated one from the Alexandria database"}, "values": {"refractive_index_at_long_wavelengths": 2.59, "electronic_permittivity": 7.06, "refractive_index_at_589_nm": 1.53, "refractive_index_at_589_nm_by_polarisation": {"at 45° from b": 0.72, "at 35° from a": 1.37, "at 49° from b": 2.49}, "birefringence_at_long_wavelengths": 1.48, "birefringence_at_589_nm": 1.766, "abbe_number": null, "onset_of_direct_absorption_at_1_per_μm_eV": 0.93, "onset_above_band_gap_eV": 0.02, "onset_of_direct_absorption_at_10_per_μm_eV": 0.94, "direct_absorption_at_589_nm_per_μm": 2.4, "efficiency_of_an_ideal_solar_cell_0.5_μm_thick_by_direct_absorption_percent": 28.0}, "ground_state": {"method": "r²SCAN+rVV10", "program": "dft", "energy_above_hull_meV_per_atom": 95, "magnetic_order": "antiferromagnetic", "kind_of_order_is_decided_in_this_method": false}, "notes_on_the_results": {"notes": ["Every transition is moved up by 0.60 eV, which makes the least direct gap 0.93 eV, as in HSE06. The band gap in HSE06 is 0.91 eV, and without phonons nothing is absorbed between the two.", "The transition across r²SCAN+rVV10's least direct gap is forbidden or nearly so: its Kane energy 2|p|²/m is under 0.01 eV. The first transition at that point whose mean Kane energy is 1 eV or more lies 2.69 eV higher. But absorption is strong just above that gap, so the transition across the least direct gap doesn't describe the edge.", "Up to 8 eV, the mean ε₂, smoothed by 0.1 eV, has peaks of 8.3 at 1.0 eV, 15 at 3.7 eV, 3.7 at 4.6 eV and 1.8 at 6.1 eV.", "Light of 589 nm lies above the direct gap, so the index there is the real part of a complex one, which we haven't tested and which can change fast with the wavelength. The mean index rises by 0.8716 from 656 to 486 nm, for an Abbe number of 0.6, which doesn't count, since the crystal absorbs at or near those wavelengths.", "The mean indices, the absorption, its onsets and the efficiency are from n and k averaged over the three principal polarisations, whose permittivities are the eigenvalues of the complex tensor. The electronic permittivity is the mean of those eigenvalues in the static limit, and so needn't be the mean index squared. At 589 nm the three polarisations have indices of 0.73, 1.37 and 2.49, and coefficients 4πk/λ of 4.7, 1.1 and 1.4 per μm. Where the polarisations differ much, a real film or powder can be far from their mean, depending on its grains' size and orientation.", "Sunlight (AM1.5G) offers 52.1 mA/cm² above the band gap of 0.91 eV, of which a film 500 nm thick on a mirror, with no reflection at its front, absorbs 49.1. With only the radiative loss of a perfect absorber with that gap, a film's efficiency would be 28.0%. That is as uncertain as the absorption near the edge.", "At photon energies where a polarisation has a negative ε₁ and an ε₂ under 0.05, it reflects light and hardly absorbs it, so its k counts as zero in the absorption, the onsets and the efficiency.", "The shift exceeds the gap that it corrects, so the strength of the absorption near the edge is uncertain. Where that absorption is strong, the index is uncertain too, even at long wavelengths. In a magnet one shift for all transitions is crude, and those within an ion's own shell, which colour many such crystals, are missing. Local fields, which are strong in a molecule or a molecular ion, would lower the index most along its bonds, and can halve the birefringence.", "The remaining notes are on the crystal's structure and ground state.", "The crystal's relaxation moved far from the starting structure.", "Started from a learned potential's guess instead, DFT relaxes the crystal into another form, with space group P-1 and 27.86 Å³ per atom, which is 8 meV per atom lower.", "Another structure of this formula, one from Alexandria in space group P-1 too but with its atoms arranged differently, lies 17 meV per atom below the crystal.", "In r²SCAN+rVV10, a gap as narrow as this crystal's is often half the real one, or less."]}, "run_times": {"this_property": ["HSE06 single point with band energies, 2 runs (22 atoms, 12 k-points, spin-polarised): 23 s (bands at 6 k-points) and 26 s (bands at 7 k-points) on 32 vCPUs (AMD EPYC).", "r²SCAN+rVV10 single point with independent-particle optics (22 atoms, 150 k-points, 75-point k-mesh for the optics, 194 bands, k·p interpolation between the k-points, spin-polarised): 3.1 min on 16 vCPUs (Intel Xeon).", "r²SCAN+rVV10 single point with independent-particle optics (22 atoms, 150 k-points, 1 k-point for the optics, 29 empty bands, spin-polarised): 58 s on 16 vCPUs (AMD EPYC).", "Together these used 91 vCPU-minutes."]}}